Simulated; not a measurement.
{"formula": "CuMg2GaS4", "space_group": "I-42m", "property": "Seebeck coefficient against doping and temperature", "of": {"carriers": "holes"}, "method": {"name": "Boltzmann equation at a constant relaxation time, on HSE06's bands with spin–orbit coupling, as our own script fitted them to its levels and r²SCAN's", "program": "The DFT code and BoltzTraP2 26.3.1"}, "notes": ["BoltzTraP2 interpolated the bands from 138 k-points that symmetry leaves distinct, and misses further points near the edges by about 2 meV.", "Each mass is that of one parabolic band with as many holes and the same conductivity or Seebeck coefficient.", "The values without an axis are for grains of all orientations side by side.", "While one sign of carrier conducts, the coefficient depends on how the relaxation time changes with energy, and not on its length. The second set of values has scattering in proportion to the density of states, which in doped crystals missed measurements by more, nearly always falling short, and sometimes had the wrong sign.", "Doping only moves the Fermi level in the static crystal's bands, which is crude at 10²¹ per cm³. Phonon drag and polarons are left out, and whether the crystal can be so doped or so heated isn't calculated.", "The remaining notes are on the crystal's structure and ground state.", "r²SCAN puts Cu's and Ag's filled d levels too high, so such a compound's gap is typically 0.6 to 1.1 eV too narrow, and can close."], "caution": "Some of these results are doubtful; see the notes after them.", "values": {"net_doping_per_cm3": [1e+18, 1e+19, 1e+20, 1e+21], "seebeck_coefficient_microvolt_per_K": {"300 K": [641, 444, 264, 130], "600 K": [782, 584, 388, 206], "900 K": [838, 640, 442, 250]}, "seebeck_coefficient_with_scattering_by_density_of_states_microvolt_per_K": {"300 K": [501, 306, 134, 38], "600 K": [656, 459, 266, 108], "900 K": [748, 550, 354, 177]}, "seebeck_coefficient_by_axis_microvolt_per_K": {"a": {"300 K": [658, 461, 276, 136], "600 K": [794, 596, 400, 217], "900 K": [851, 652, 455, 262]}, "c": {"300 K": [610, 414, 240, 118], "600 K": [750, 552, 357, 175], "900 K": [799, 600, 403, 208]}}, "conductivity_over_relaxation_time_1e18_per_ohm_m_s": {"300 K": [0.015, 0.15, 1.4, 12], "600 K": [0.01, 0.1, 1.0, 9.1], "900 K": [0.0079, 0.079, 0.78, 7.3]}, "conductivity_over_relaxation_time_by_axis_1e18_per_ohm_m_s": {"a": {"300 K": [0.014, 0.14, 1.4, 12], "600 K": [0.011, 0.11, 1.1, 10], "900 K": [0.009, 0.09, 0.89, 8.5]}, "c": {"300 K": [0.016, 0.16, 1.4, 10], "600 K": [0.0086, 0.086, 0.84, 7.0], "900 K": [0.0056, 0.056, 0.56, 5.0]}}, "fermi_level_below_the_valence_band_top_eV": {"300 K": [-0.11, -0.05, 0.01, 0.1], "600 K": [-0.32, -0.2, -0.08, 0.05], "900 K": [-0.55, -0.37, -0.2, -0.01]}, "conductivity_mass_in_electron_masses": {"300 K": [1.9, 1.9, 2.0, 2.4], "600 K": [2.8, 2.8, 2.8, 3.1], "900 K": [3.6, 3.6, 3.6, 3.8]}, "seebeck_mass_in_electron_masses": {"300 K": [3.1, 3.2, 3.5, 5.0], "600 K": [4.7, 4.7, 4.7, 5.1], "900 K": [4.8, 4.8, 4.8, 4.9]}, "highest_power_factor_over_relaxation_time_1e10_W_per_m_K2_s": {"300 K": 20, "600 K": 38, "900 K": 46}, "doping_at_that_power_factor_per_cm3": {"300 K": 1e+21, "600 K": 1e+21, "900 K": 1e+21}, "seebeck_coefficient_at_that_power_factor_microvolt_per_K": {"300 K": 130, "600 K": 206, "900 K": 250}, "gap_of_these_bands_eV": 2.95}, "structure": {"cell": {"a": 5.494, "c": 10.919}, "sites": [["Cu", "2a", 0, 0, 0], ["Mg", "4d", 0, 0.5, 0.25], ["Ga", "2b", 0, 0, 0.5], ["S", "8i", 0.2464, 0.2464, 0.384]], "relaxed_in": "r²SCAN", "starting_structure": "a calculated one, made by putting other elements into a structure from the Materials Project or the Crystallography Open Database and relaxing it with the learned potential PET-OMat"}, "ground_state": {"method": "r²SCAN", "program": "dft", "energy_above_hull_meV_per_atom": 38, "magnetic_order": "none"}, "notes_on_the_results": {"notes": ["The bands are r²SCAN's, corrected by a fit to HSE06's own levels at 50 k-points. Near the edges the fit misses a point that is left out of it by about 6 meV, on average.", "The bands have a gap of 2.95 eV, against a gap of 2.04 eV in r²SCAN with spin–orbit coupling.", "Within 0.3 eV of their top, the valence bands have maxima at Γ (one valley) and at Γ (one valley, shared by 2 bands, 0.10 eV lower).", "The highest power factor is sought among the dopings of 10¹⁷ to 10²¹ per cm³ that give the coefficient the carriers' own sign, and leave the Fermi level within 0.5 eV of the gap. At 300, 600 and 900 K it is still rising at one of those limits."], "on_the_method": {"known_error": "In our only tests with gaps over 1 eV in r²SCAN, on three oxides and TiCoSb, whose gaps reach 2.2 eV, it fell short of all 14 measured coefficients, typically by a third."}}, "run_times": {"this_property": ["r²SCAN+SOC single point with band energies, 4 runs (8 atoms, 75 k-points): from 11 s (bands at 18 k-points) to 20 s (bands at 73 k-points) on 16 vCPUs (AMD EPYC), summing to 65 s.", "r²SCAN+SOC single point with band energies, 2 runs (8 atoms, 75 k-points): 20 s (bands at 8 k-points) and 22 s (bands at 17 k-points) on 4 vCPUs (AMD EPYC).", "Gaussian-process model of a hybrid's correction to the bands, 3 runs: 2 to 3 s each on 4 vCPUs (AMD EPYC), summing to 7 s.", "HSE06+SOC single point with band energies, 2 runs (8 atoms, 32 k-points, light settings): 2.1 min (bands at 19 k-points) and 3.6 min (bands at 23 k-points) on 16 vCPUs (AMD EPYC).", "BoltzTraP2, band interpolation and Boltzmann transport (8 atoms, 16 bands, 138 irreducible k-points): 10 s on 4 vCPUs (AMD EPYC).", "BoltzTraP2, band interpolation and search for valleys (8 atoms, 16 bands, 138 irreducible k-points): 4 s on 4 vCPUs (AMD EPYC).", "Together these used 1.9 vCPU-hours."]}}